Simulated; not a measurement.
{"formula": "ThAu2Si2", "space_group": "I4/mmm", "property": "surface energy and work function", "of": {"face": "(1 0 1)", "terminations": ["Au, with Si at 0.54 Å beneath it as cut", "Th, with Au at 1.00 Å beneath it as cut"]}, "method": {"name": "r²SCAN on a slab", "program": "dft", "known_error": "In our r²SCAN tests, work functions were 0.2 eV too low on average and up to 0.7 (37 faces of 16 crystals), and five elements' mean surface energies within 21% of measurement; compounds' are untested."}, "notes": ["The surface stress is rough: in our test on one face of a metal, it went from 0.8 to 1.9 N/m with the mesh and the thickness.", "The cut breaks 16.7 Th–Au (3.33 Å), 16.7 Th–Si (3.29 Å), 8.4 Au–Au (3.08 Å) and 8.4 Au–Si (2.57 Å) bonds per nm², for the two new faces together.", "The slab's two sides differ, so its energy and stress are their means, and any pair of numbers is in the order of the terminations.", "The slab is bare and stoichiometric. A learned potential (PET-OMat) chose its cut and starting positions, from which r²SCAN relaxed it, with its middle held. A reconstruction may have been missed, and no other thickness was tried.", "The values leave out spin–orbit coupling."], "values": {"mean_surface_energy_J_per_m2": 1.2, "work_function_eV": [4.66, 2.72], "mean_tensile_surface_stress_averaged_over_directions_N_per_m": 1.5, "outer_atoms_move_out_from_slab_middle_A": [{"Au": -0.27}, {"Th": -0.41}]}, "structure": {"cell": {"a": 4.355, "c": 10.098}, "sites": [["Th", "2a", 0, 0, 0], ["Au", "4d", 0, 0.5, 0.25], ["Si", "4e", 0, 0, 0.3855]], "relaxed_in": "r²SCAN", "starting_structure": "a calculated one from the Materials Project", "slab": {"atoms": 20, "thickness_A": 16.0, "surface_cell": {"a": 4.35, "b": 5.91, "gamma": 111.6}}}, "ground_state": {"method": "r²SCAN", "program": "dft", "energy_above_hull_meV_per_atom": 2, "magnetic_order": "none"}, "notes_on_the_results": {"notes": ["Another cut of this face gives 1.15 J/m²."]}, "run_times": {"this_property": ["The learned potential PET-OMat, first guess at the structure, which DFT may not use (5 atoms): 13 s on 4 vCPUs (AMD EPYC).", "The learned potential PET-OMat, screening and relaxations of candidate slabs, 3 runs (at most 112 atoms): from 33 s (1 face) to 2.4 min (12 faces) on 16 vCPUs, summing to 3.6 min.", "r²SCAN relaxation in a fixed cell, 4 runs (cell with vacuum): from 37 s (30 atoms, 36 k-points, 5 steps) to 2.0 min (30 atoms, 45 k-points, 7 steps) on 16 vCPUs, summing to 4.6 min.", "r²SCAN single point, 6 runs: from 28 s (10 atoms, 1,105 k-points) to 94 s (40 atoms, 65 k-points, cell with vacuum) on 16 vCPUs (Intel Xeon), summing to 5.5 min.", "r²SCAN single point, 2 runs (5 atoms): 72 s (2,873 k-points) and 1.7 min (2,275 k-points) on 4 vCPUs (Intel Xeon).", "Together these used 3.8 vCPU-hours.", "These runs were for 4 cuts of its faces together."]}}